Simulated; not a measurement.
{"formula": "FeGaO3", "space_group": "P1", "property": "effective masses", "method": {"name": "r²SCAN+U without spin–orbit coupling or phonons, as the bare bands' conductivity masses, averaged over each edge's carriers at 300 K", "program": "The DFT code and BoltzTraP2 26.3.1"}, "notes": ["A carrier's mass is the harmonic mean over directions.", "The distance to the next band is the least at one k-point, among the states within 0.1 eV of the edge.", "A density-of-states mass is that of one band with both spins which would hold as many carriers.", "The moments are held in their order, which a real crystal may have lost at 300 K. Another order, even of nearly the same energy, can halve or double a heavy mass.", "Values are capped at 50 mₑ. A heavier mass is only rough, and the interpolation's noise can make it far too light.", "These masses can depend strongly on the U, and with the same U two codes differed by a quarter in one of our tests. Real carriers in such a crystal may hop as small polarons, which are left out.", "Coordinates of k are in the reciprocal axes of the conventional cell.", "The remaining notes are on the crystal's structure and ground state.", "In our tests on oxides, the gap in r²SCAN with a U missed measured ones by 0.5 eV on average, and was about as often too wide as too narrow.", "r²SCAN+U can choose the wrong magnetic order, or give one to a crystal that really has none."], "caution": "Some of these results are doubtful; see the notes after them.", "structure": {"cell": {"a": 5.087, "b": 8.743, "c": 9.407, "alpha": 89.85, "beta": 89.83, "gamma": 89.88}, "sites": [["Fe", "1a", 0, 0, 0], ["Fe", "1a", -0.0009, 0.3124, 0.2233], ["Fe", "1a", 0.0164, 0.6845, 0.2131], ["Fe", "1a", 0.3635, 0.6221, 0.7138], ["Fe", "1a", 0.3792, 0.3068, 0.4996], ["Fe", "1a", 0.5023, 0.8062, 0.0004], ["Fe", "1a", 0.8628, 0.1855, 0.7126], ["Fe", "1a", 0.8794, 0.5032, 0.5009], ["Ga", "1a", 0.0147, 1.0001, 0.416], ["Ga", "1a", 0.3651, 0.3047, 0.917], ["Ga", "1a", 0.3734, 0.9925, 0.7241], ["Ga", "1a", 0.5035, 0.4922, 0.2249], ["Ga", "1a", 0.5108, 0.1202, 0.2141], ["Ga", "1a", 0.5149, 0.8071, 0.4161], ["Ga", "1a", 0.8633, 0.5011, 0.9162], ["Ga", "1a", 0.8736, 0.8155, 0.7242], ["O", "1a", 0.0326, 0.6544, 0.6194], ["O", "1a", 0.0316, 0.3216, 0.5875], ["O", "1a", 0.0353, 0.9914, 0.6134], ["O", "1a", 0.1716, 0.4772, 0.3432], ["O", "1a", 0.1747, 0.8217, 0.3571], ["O", "1a", 0.175, 0.1418, 0.8482], ["O", "1a", 0.2039, 0.4833, 0.8574], ["O", "1a", 0.2127, 0.1613, 0.3475], ["O", "1a", 0.2083, 0.8316, 0.8408], ["O", "1a", 0.3442, 0.9836, 0.0908], ["O", "1a", 0.3465, 0.6515, 0.1178], ["O", "1a", 0.3507, 0.3115, 0.1148], ["O", "1a", 0.5318, 0.1535, 0.6187], ["O", "1a", 0.5366, 0.8168, 0.6134], ["O", "1a", 0.5333, 0.4852, 0.5901], ["O", "1a", 0.6656, 0.3304, 0.3424], ["O", "1a", 0.6749, 0.9859, 0.3542], ["O", "1a", 0.6756, 0.6657, 0.8479], ["O", "1a", 0.7025, 0.6418, 0.3486], ["O", "1a", 0.7043, 0.3229, 0.8565], ["O", "1a", 0.7079, 0.9754, 0.8409], ["O", "1a", 0.8396, 0.1505, 0.119], ["O", "1a", 0.8407, 0.4934, 0.1133], ["O", "1a", 0.8464, 0.8209, 0.0893]], "relaxed_in": "r²SCAN+U (U = 2.5 eV on Fe)", "starting_structure": "a calculated one from the Materials Project"}, "values": {"electron_mass_mₑ": 27, "electron_masses_by_direction_mₑ": {"along a": 10, "at 6° from the normal to the ac plane": "over 50", "at 6° from c": "over 50"}, "electron_density_of_states_mass_mₑ": 12, "effective_density_of_conduction_states_at_300_K_per_cm3": 1e+21, "conduction_bottom_at": "zone-boundary point k = (0.5, 0.5, 0)", "distance_to_the_next_conduction_band_of_its_spin_eV": 0.01, "distance_to_the_conduction_bottom_of_the_other_spin_eV": 0.05, "hole_mass_mₑ": 6.7, "hole_masses_by_direction_mₑ": {"at 16° from a": 4.3, "at 14° from [11−1]": 6.0, "at 17° from [011]": 20}, "hole_density_of_states_mass_mₑ": 3.7, "effective_density_of_valence_states_at_300_K_per_cm3": 1.8e+20, "valence_top_at": "Γ", "distance_to_the_next_valence_band_of_its_spin_eV": 0.08, "distance_to_the_valence_top_of_the_other_spin_eV": 0.12}, "ground_state": {"method": "r²SCAN+U", "program": "dft", "energy_above_hull_meV_per_atom": 15, "magnetic_order": "ferrimagnetic"}, "notes_on_the_results": {"notes": ["The conduction band comes within 0.02 eV of its bottom at Γ too.", "Electrons, whose edge lies at the zone-boundary point k = (0.5, 0.5, 0): 10.1 mₑ along a, 120 at 6° from the normal to the ac plane and 440 at 6° from c, with a harmonic mean of 27.4. Their band comes within 0.02 eV of that edge at Γ, where the gap counts as direct. Their density-of-states mass, that of one band with both spins which would hold as many carriers as all their valleys do, is 12.0 mₑ. At the edge's own wavevector, the next band of its spin lies 0.17 eV higher. Among the states within 0.1 eV of the edge, that vertical distance falls to about 0.01 eV. The other spin's edge lies about 0.05 eV higher.", "The remaining notes are on the crystal's structure and ground state.", "Another structure of this formula, one from the Materials Project in space group Pna2_1, lies 5 meV per atom below the crystal.", "Its opposed Fe moments are equal, as in an antiferromagnet, and it counts as ferrimagnetic only because no symmetry relates their sites."], "on_the_method": {"known_error": "We have no test on magnets or on bands as narrow as its electrons' and holes', whose masses depend strongly on the functional and the U, and whose real carriers often hop as small polarons."}}, "run_times": {"this_property": ["r²SCAN+U single point with band energies, 6 runs (40 atoms, 90 k-points, spin-polarised): from 3.2 min (bands at 68 k-points) to 11 min (bands at 297 k-points) on 16 vCPUs (Intel Xeon), summing to 44 min.", "BoltzTraP2, band interpolation and Boltzmann transport (40 atoms, 30 bands, 333 irreducible k-points): 10 s on 4 vCPUs (Intel Xeon).", "Together these used 12 vCPU-hours."]}}